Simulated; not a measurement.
{"formula": "Y2Rh6C", "space_group": "Fm-3m", "property": "orbital make-up of the electronic states", "method": {"name": "r²SCAN, with Löwdin's projections of the states", "program": "our DFT code", "known_error": "In our tests on 61 crystals, our DFT code and VASP agreed within 0.05 eV on a centre and 1 point on a share nine times in ten, but another choice of orbitals often changes a share by 10 to 60% of itself, and typically moves a centre by 0.1 eV, or by 0.3 for an early metal's d and 0.7 for a metal's p."}, "notes": ["Our DFT code projects the states on free atoms' orbitals, made orthogonal by Löwdin's method, and our own script averages over energy, so counts and shares are approximate.", "A shell's centre is the mean energy of the middle 80% of its filled states, over all its element's atoms, and its marks are the means around their 10% and 90% points. Its count includes its share of the bonds, so a formally empty shell has one too.", "Energies are from the Fermi level, and states are counted down to −12 eV, or −17 for Y 4d and C 2p. A shell may have gaps between its marks, so its centre is a mean and needn't be a level. Weight in a distant band can pull a mark far out, and the centre too.", "Densities of states are of both spins, and are converged to about 5%, except beside narrow peaks and in dips. Those at the Fermi level are averaged over about 0.1 eV, so beside a steep edge they take in its tail.", "The rest of the states lies in shells that aren't named, such as most elements' outer s, or in no orbital, as between the atoms. Most metals' empty p shells aren't projected on, so their neighbours' counts and shares take in part of that weight.", "The d shell of Y is wide enough to take in part of the neighbours' states, so its weight in the filled states and at the Fermi level can be too high."], "structure": {"cell": {"a": 8.139}, "sites": [["Y", "8c", 0.25, 0.25, 0.25], ["Rh", "24e", 0.2538, 0, 0], ["C", "4a", 0, 0, 0]], "relaxed_in": "r²SCAN", "starting_structure": "a calculated one from the Alexandria database"}, "values": {"filled_shells": {"Y 4d": {"electrons_per_atom": 2.1, "centre_eV": -2.64, "lower_mark_eV": -4.6, "upper_mark_eV": -0.6}, "Rh 4d": {"electrons_per_atom": 8.2, "centre_eV": -2.49, "lower_mark_eV": -4.5, "upper_mark_eV": -0.9}, "C 2p": {"electrons_per_atom": 3.1, "centre_eV": -5.67, "lower_mark_eV": -6.6, "upper_mark_eV": -1.8}}, "states_at_the_fermi_level_per_eV_per_atom": 0.68, "mean_states_per_eV_per_atom_in_ranges_from_the_fermi_level": {"−1.5 to 0 eV": 1.14, "−0.3 to 0 eV": 0.6, "0 to 0.3 eV": 0.84, "0 to 1.5 eV": 0.3}, "shares_at_the_fermi_level_percent": {"Rh 4d": 83, "Y 4d": 6, "C 2p": 2, "the rest": 9}, "states_at_the_fermi_level_per_eV_per_atom_of_its_element": {"Y 4d": 0.19, "Rh 4d": 0.85, "C 2p": 0.14}}, "ground_state": {"method": "r²SCAN", "program": "our DFT code", "energy_above_hull_meV_per_atom": 0, "magnetic_order": "none"}, "notes_on_the_results": {"notes": ["Within 1.5 eV of the Fermi level the density of states, per eV and atom and averaged over about 0.1 eV, is highest (2.29) at −1.30 eV. It stays above half of that from −2.93 to −1.02 eV, which reaches beyond those 1.5 eV. Within 1.5 eV of the Fermi level it is lowest (0.035) at +1.35 eV."]}, "run_times": {"this_property": ["Our DFT code, r²SCAN single point with density of states (9 atoms, 8×8×8 k-mesh, 14×14×14 k-mesh for the density of states): 26 s on 4 vCPUs (AMD EPYC)."]}}